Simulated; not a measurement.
{"formula": "Ca3Ti2O7", "space_group": "Cmc2_1", "property": "core-level shift in X-ray photoemission", "of": {"line": "Ti 2p", "reference": "titanium, in space group 194"}, "method": {"name": "r²SCAN without spin–orbit coupling, with a core electron taken out of one atom in a supercell of 144 atoms, and the valence electrons relaxed (ΔSCF). Our own script subtracts the reference crystal's result", "program": "VASP 6.6.1, with our DFT code and pydefect 0.10.1 for a charged supercell's images", "known_error": "In our tests on 16 lines of oxides with a gap, 11 shifts were 0.4 to 1.5 eV above the measured ones, by 1.1 on average, and the others, which were Ti's and those of the narrow-gap Bi₂O₂Se, were up to 0.8 below them."}, "notes": ["The hole leaves the supercell charged. The screening part includes a correction of +0.35 eV for its periodic images, with the electrons' permittivity of 4.8 to 4.9 that our DFT code gives in r²SCAN.", "Counted from the valence band's top, as the known error's measurements of such crystals are too, a shift tells as much of that top as of the atom's charge. Counted from the Fermi level, as most spectra are, the line would lie higher by up to that top's real distance from the conduction band. The top is r²SCAN's, whose error differs between kinds of state, so a small shift between two crystals with unlike tops may be the functional's.", "A positive shift is a higher binding energy than the reference's. The initial-state part is from the level's depth in the ground state, and the screening part is positive where the hole is screened less well than in the reference. Satellites, vibrations and surfaces are left out.", "The level's depth is from the crystal's own cell, and the screening part from two runs of the supercell with the same settings, with the hole and without. There the hole's atom is a species of its own, and the others may have softer PAW files.", "The reference was calculated at its measured structure.", "The remaining notes are on the crystal's structure and ground state.", "The gap in r²SCAN is typically 20 to 30% too narrow, by our tests."], "values": {"binding_energy_from_the_valence_band_top_eV": 455.05, "binding_energy_shift_eV": 1.25, "initial_state_part_eV": -0.6, "screening_part_eV": 1.85, "counted_from": "the valence band's top", "reference_counted_from": "the Fermi level"}, "structure": {"cell": {"a": 19.387, "b": 5.406, "c": 5.451}, "sites": [["Ca", "4a", 0, 0.2463, 0], ["Ca", "8b", 0.1876, 0.2415, 0.076], ["Ti", "8b", 0.0996, 0.2499, 0.5438], ["O", "4a", 0, 0.3214, 0.5517], ["O", "8b", 0.0843, 0.0388, 0.2446], ["O", "8b", 0.1121, 0.4601, 0.8241], ["O", "8b", 0.1976, 0.1862, 0.5164]], "relaxed_in": "r²SCAN", "starting_structure": "a calculated one from the Materials Project"}, "ground_state": {"method": "r²SCAN", "program": "our DFT code", "energy_above_hull_meV_per_atom": 11, "magnetic_order": "none"}, "run_times": {"this_property": ["Our DFT code, r²SCAN DFPT permittivity and Born charges with their ground state (24 atoms, 72 k-points): 2.2 min on 16 vCPUs (AMD EPYC).", "pydefect, image-charge correction: 2 s on 4 vCPUs (AMD EPYC).", "Its runs, timed or not, include those on its reference."]}}